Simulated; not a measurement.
{"material": "amorphous Al₅₈Bi₄₂ oxide", "family": "optical oxide films and glasses", "design": {"base": "Al", "second": "Bi", "second_percent": 42, "third": null, "third_percent": 0, "fourth": null, "fourth_percent": 0}, "nominal_atomic_percent": {"Al": 23.2, "Bi": 16.8, "O": 60.0}, "method": "One cell of this glass, which learned potentials quenched from the melt and DFT then relaxed. One cell's values scatter about the glass's. Springs kept the hot anions from pairing. So fast a quench leaves more disorder than a real glass has, and the composition may really crystallise or unmix. VASP then calculated the cells in r²SCAN+rVV10 at one k-point, without spin. A cell counts as relaxed if no force is over 0.15 eV/Å. A learned potential proposes how the ions follow a strain or a field, and directions in which it slides are pinned. That can leave one cell's modulus a fifth too high. The moduli are Voigt's averages, an upper bound. Neighbours are counted within 1.32 times the cation's usual distance to its three nearest anions, and their means are over the cations. The mean bond length averages each kind of bond's median. The formation energy is from the elements' crystals and molecules, whose runs had their own cutoff and k-meshes, with no correction. The electrons' responses are plain r²SCAN's. ε∞ and the Born charges are from our DFT code, by perturbation theory on a 3×3×3 mesh, and the ions' part of κ from its r²SCAN+rVV10 forces at one k-point. For the charges and the ions' part, our DFT code first relaxed each cell's atoms and volume again, in r²SCAN+rVV10. ε∞, the other values and any relaxed structure shown are of the cells as VASP had relaxed them. The spectrum is VASP's, of independent electrons on a 2×2×2 mesh, with the empty bands raised by HSE06's shift. Tauc's line is fitted where α is 30,000 to 200,000 per cm, and no gap is given where it ends well below the cells' lowest transitions. The index is at 633 nm, from our DFT code's ε∞, with that spectrum's dispersion.", "check_against_measurements": {"summary": "Against measurements on dense films and bulk glasses of oxides and oxynitrides, this method's mean error, and its root-mean-square error in a change, were: density 1% low and 5% (45 cases); Young's modulus 18% low and 21% (29 cases); index 1% high and 3% (34 cases); dielectric constant κ 3% low and 37% (76 cases); Tauc gap 13% low and 23% (31 cases, and 1 with no value). Over amorphous materials of all sorts, they were 1% high and 2% for 50 bond lengths, and 1% high and 13% for 53 coordination numbers. No formation energy or thermal conductivity was compared. Those cases had ε∞, the Born charges and the forces from VASP, so the index and κ with our DFT code's haven't been compared with measurements.", "properties": {"density": {"bar": "met", "least_change_taken_as_resolved": "12%"}, "Young's modulus": {"bar": "missed, with an error in a change of 21% (23% among films), against a bar of 11% and 64% for predicting no change", "least_change_taken_as_resolved": "26%"}, "refractive index": {"bar": "missed, with an error in a change of 4.1% among films, against a bar of 3.5% and 19% for predicting no change", "least_change_taken_as_resolved": "7%"}, "dielectric constant κ": {"bar": "missed, with an error in a change of 37% (45% among films), against a bar of 15% and 90% for predicting no change", "least_change_taken_as_resolved": "57%"}, "Tauc gap": {"bar": "missed, with an error in a change of 23%, against a bar of 9% and 39% for predicting no change", "least_change_taken_as_resolved": "26%"}, "mean bond length": {"bar": "missed, with an error in a change of 2.7% among films, against a bar of 2% and 22% for predicting no change", "least_change_taken_as_resolved": "4%"}, "mean coordination number": {"bar": "missed, with an error in a change of 13% (15% among films), against a bar of 10% and 69% for predicting no change", "least_change_taken_as_resolved": "17%"}}}, "atoms_in_the_cell": {"Al": 23, "Bi": 17, "O": 60}, "density_g_per_cm3": 5.914, "youngs_modulus_gpa": 73.613, "mean_coordination": 4.475, "mean_bond_length_angstrom": 2.02, "formation_energy_ev_per_atom": -2.398, "static_dielectric_constant": 15.601, "refractive_index": 2.018, "tauc_gap_ev": 3.713, "bulk_modulus_gpa": 53.133, "shear_modulus_gpa": 29.002, "electronic_dielectric_constant": 3.882, "hse06_gap_between_levels_at_gamma_ev": 3.867, "failures": [], "structure_from_the_learned_potential": {"cubic_cell_side_angstrom": 11.353, "positions_angstrom": {"Al": [[2.158, 2.266, 10.245], [5.731, 6.823, 1.2], [11.117, 3.76, 5.282], [9.741, 5.625, 9.392], [0.379, 6.605, 3.761], [0.854, 9.12, 0.766], [4.954, 5.33, 3.721], [2.82, 6.674, 8.296], [6.867, 0.337, 7.466], [3.486, 8.145, 10.986], [2.81, 10.896, 11.099], [5.229, 7.002, 6.3], [8.927, 2.16, 6.005], [1.136, 1.172, 1.587], [9.957, 8.582, 5.485], [7.348, 4.301, 2.227], [8.168, 8.939, 7.812], [1.736, 3.874, 7.717], [0.285, 6.377, 6.849], [10.609, 4.817, 2.37], [3.377, 10.906, 2.817], [3.191, 7.808, 2.657], [8.792, 10.915, 9.839]], "Bi": [[1.29, 5.254, 11.044], [8.094, 5.92, 5.38], [10.235, 2.581, 0.27], [9.293, 7.898, 0.801], [9.882, 10.961, 3.309], [6.655, 9.458, 4.761], [6.492, 10.258, 0.772], [6.616, 1.32, 3.601], [7.522, 2.923, 9.12], [5.178, 3.807, 6.576], [0.369, 8.696, 9.064], [6.414, 6.346, 9.283], [0.025, 0.694, 8.214], [2.648, 2.113, 4.612], [4.236, 2.731, 1.435], [4.357, 9.992, 7.941], [1.941, 9.397, 5.481]], "O": [[6.693, 8.294, 1.454], [4.74, 8.773, 6.201], [9.356, 3.757, 5.439], [0.666, 2.3, 5.016], [8.763, 6.675, 10.423], [8.573, 1.141, 4.639], [2.456, 7.761, 9.623], [6.503, 7.425, 4.99], [7.624, 11.12, 2.513], [7.291, 0.181, 9.156], [4.243, 3.803, 3.252], [10.229, 1.857, 7.086], [6.594, 5.344, 1.073], [1.931, 7.294, 3.704], [4.693, 0.665, 2.385], [9.947, 0.9, 9.823], [6.786, 8.282, 8.629], [5.191, 0.326, 7.009], [5.648, 3.724, 8.656], [4.118, 9.761, 11.019], [8.505, 4.679, 8.565], [2.086, 5.178, 8.817], [2.166, 11.016, 1.466], [11.198, 8.02, 11.045], [0.844, 1.667, 11.262], [10.743, 6.579, 2.285], [7.494, 2.0, 7.092], [6.583, 5.744, 6.871], [3.131, 3.463, 6.784], [9.467, 9.707, 8.745], [10.854, 4.46, 10.146], [8.47, 10.029, 11.33], [3.961, 9.307, 3.056], [6.726, 4.922, 3.815], [10.964, 9.5, 1.924], [0.116, 4.833, 3.926], [0.501, 4.627, 6.656], [2.708, 3.704, 11.051], [1.324, 2.442, 8.683], [2.442, 11.304, 4.275], [2.352, 10.345, 7.339], [9.058, 4.17, 2.13], [10.969, 7.082, 5.306], [1.756, 7.306, 7.036], [3.326, 1.024, 10.426], [4.512, 6.672, 7.948], [4.432, 5.697, 5.356], [8.906, 7.859, 6.68], [4.525, 6.612, 2.531], [10.801, 6.639, 8.372], [6.737, 2.645, 2.002], [2.37, 8.096, 1.063], [8.812, 9.05, 4.224], [2.326, 2.152, 2.41], [10.794, 1.241, 2.016], [0.266, 3.987, 1.232], [11.165, 9.833, 5.675], [4.822, 7.036, 11.06], [7.515, 10.214, 6.7], [1.304, 10.082, 10.647]]}}, "structure_relaxed_by_dft": {"cubic_cell_side_angstrom": 11.296, "positions_angstrom": {"Al": [[2.144, 2.267, 10.217], [5.728, 6.789, 1.192], [11.074, 3.701, 5.271], [9.672, 5.621, 9.354], [0.399, 6.562, 3.762], [0.865, 9.115, 0.771], [4.922, 5.268, 3.695], [2.813, 6.629, 8.244], [6.81, 0.342, 7.411], [3.48, 8.094, 10.926], [2.811, 10.851, 11.051], [5.197, 6.956, 6.242], [8.863, 2.185, 5.993], [1.108, 1.14, 1.578], [9.892, 8.529, 5.454], [7.328, 4.257, 2.19], [8.116, 8.926, 7.754], [1.739, 3.834, 7.682], [0.276, 6.326, 6.82], [10.584, 4.781, 2.385], [3.376, 10.822, 2.801], [3.198, 7.752, 2.641], [8.72, 10.874, 9.789]], "Bi": [[1.276, 5.28, 11.008], [8.06, 5.903, 5.308], [10.15, 2.596, 0.3], [9.252, 7.909, 0.823], [9.821, 10.917, 3.349], [6.585, 9.412, 4.674], [6.433, 10.247, 0.787], [6.546, 1.362, 3.586], [7.453, 2.893, 9.138], [5.183, 3.772, 6.539], [0.39, 8.661, 9.0], [6.411, 6.32, 9.233], [11.291, 0.69, 8.191], [2.695, 2.108, 4.577], [4.206, 2.698, 1.351], [4.364, 9.903, 7.923], [1.95, 9.34, 5.485]], "O": [[6.65, 8.271, 1.479], [4.697, 8.723, 6.137], [9.304, 3.77, 5.396], [0.691, 2.255, 4.973], [8.681, 6.705, 10.337], [8.499, 1.164, 4.629], [2.447, 7.723, 9.565], [6.433, 7.36, 4.893], [7.559, 11.054, 2.547], [7.197, 0.17, 9.117], [4.213, 3.74, 3.225], [10.219, 1.917, 7.017], [6.618, 5.328, 1.04], [1.942, 7.268, 3.704], [4.697, 0.611, 2.328], [9.812, 0.971, 9.76], [6.717, 8.297, 8.566], [5.136, 0.326, 6.951], [5.578, 3.71, 8.635], [4.112, 9.712, 10.946], [8.441, 4.648, 8.547], [2.082, 5.14, 8.786], [2.128, 10.904, 1.472], [11.16, 7.988, 11.0], [0.818, 1.636, 11.197], [10.704, 6.541, 2.291], [7.45, 2.003, 7.089], [6.561, 5.715, 6.824], [3.113, 3.418, 6.721], [9.424, 9.71, 8.669], [10.776, 4.466, 10.132], [8.439, 9.994, 11.284], [4.0, 9.235, 3.03], [6.687, 4.838, 3.777], [10.887, 9.48, 1.909], [0.16, 4.791, 3.928], [0.497, 4.584, 6.639], [2.703, 3.704, 11.022], [1.342, 2.408, 8.648], [2.47, 11.218, 4.265], [2.312, 10.265, 7.385], [9.041, 4.117, 2.125], [10.899, 7.031, 5.287], [1.746, 7.262, 6.986], [3.358, 1.073, 10.485], [4.497, 6.654, 7.895], [4.395, 5.639, 5.324], [8.833, 7.809, 6.642], [4.504, 6.537, 2.498], [10.74, 6.61, 8.331], [6.734, 2.606, 1.918], [2.368, 8.059, 1.058], [8.757, 8.974, 4.175], [2.336, 2.095, 2.365], [10.721, 1.244, 2.034], [0.301, 3.963, 1.243], [11.091, 9.788, 5.636], [4.81, 6.987, 11.0], [7.487, 10.191, 6.623], [1.304, 10.064, 10.57]]}}, "run_times": ["melt and quench on the learned potential PET-MAD-S 1.6, 5 runs (100 atoms): 4,340 to 6,376 s each on 4 vCPUs (AMD EPYC, Intel Xeon).", "r²SCAN response to a field in our DFT code, 8 runs (100 atoms): 24 to 38 s each on one H100.", "r²SCAN+rVV10 relaxation in our DFT code, 4 runs (100 atoms): 52 to 70 s each on 8 vCPUs (AMD EPYC, Intel Xeon).", "r²SCAN+rVV10 force constants in our DFT code, along moves proposed by the learned potential PET-MAD-S 1.6, 4 runs (100 atoms): 158 to 285 s each on 8 vCPUs (AMD EPYC, Intel Xeon)."]}